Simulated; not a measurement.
{"formula": "FeNi6Sb", "space_group": "P4/mmm", "property": "magnetic moments under pressure", "method": {"name": "r²SCAN, from cells of slightly less and more volume with the shape and atoms relaxed, at 0 K", "program": "dft", "known_error": "In our tests of r²SCAN on three strongly magnetic metals, the net moment's fall with pressure was within 12% of the measured one in two of them, but three times too small in YFe₂, and in 29 crystals whose d ln m/d ln V was 1 or more, another meta-GGA found no magnetic order in half, and typically differed by a factor of two in the rest."}, "notes": ["The values leave out spin–orbit coupling.", "The remaining notes are on the crystal's structure and ground state.", "r²SCAN puts the magnetic metals Cr, Fe and Co too low in energy beside many of their compounds, so one that has been made can seem unstable, most of all where that element is among its competing phases.", "r²SCAN can give a metal moments that are too large, or that the real one lacks, and can choose the wrong order."], "caution": "The crystal's structure or ground state is in some doubt; see the notes after the results.", "structure": {"cell": {"a": 3.622, "c": 7.168}, "sites": [["Fe", "1a", 0, 0, 0], ["Ni", "1c", 0.5, 0.5, 0], ["Ni", "1d", 0.5, 0.5, 0.5], ["Ni", "4i", 0, 0.5, 0.2342], ["Sb", "1b", 0, 0, 0.5]], "relaxed_in": "r²SCAN", "starting_structure": "a calculated one from the Alexandria database"}, "values": {"log_moment_slope_with_log_volume": 0.75, "hydrostatic_bulk_modulus_GPa": 192}, "ground_state": {"method": "r²SCAN", "program": "dft", "energy_above_hull_meV_per_atom": 36, "magnetic_order": "antiferromagnetic", "kind_of_order_is_decided_in_this_method": false}, "notes_on_the_results": {"notes": ["With 2% less and more volume (steps of 0.02 in ln V), and the shape and atoms relaxed, in the same magnetic order, the pressure changes by +4.04 and −3.65 GPa, which is a bulk modulus of 192 GPa. Each 1% of volume changes a by 0.32% and c by 0.37%.", "The integral of the spin density's size, which is 0.87 μB per atom, changes by −1.48% when squeezed and by +1.52% when stretched, so d ln m/d ln V is 0.75.", "The remaining notes are on the crystal's structure and ground state.", "The magnetic order is undecided, since the lowest states are too close to rank with confidence."]}, "run_times": {"this_property": ["r²SCAN relaxation in a fixed cell, 7 runs (16 atoms, 484 k-points, spin-polarised): from 22 s to 81 s (both of those: 3 steps) on 16 vCPUs, summing to 5.2 min."]}}